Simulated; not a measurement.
{"film": "amorphous In–Ga–Zn oxide (In:Ga:Zn = 1:1:2)", "defect": "an oxygen vacancy", "method": "Plane-wave PAW DFT in VASP 6.6.1, with the potentials In_d, Ga_d_GW, Zn, O and H, at 450 eV, in a periodic amorphous cell of about 72 metal atoms, made self-consistent at the one k-point (¼, ¼, ¼). Each run begins with a rough one in PBEsol, which in a charged cell gives a BRMIX warning, as it starts from neutral atoms. Every run is a single point at a structure that r²SCAN relaxed in our DFT code, in a cell that a learned potential had quenched. A defect's structure is a minimum from a search about one site. It needn't be the lowest there, nor its charge the stable one. The cell has one defect for about 100 O, and a uniform background cancels any charge. Its O are matched to the perfect film's by the least movement, which also names any vacant site, and a distance from the defect is from the nearest of that site and its H. r²SCAN and LAK are meta-GGAs, and HSE06 is a screened hybrid. A shift is a core electron's binding energy, as XPS sees it, less its element's mean in the perfect cell. An initial-state shift has no hole, and is that of the depth of r²SCAN's 1s level, for the metals too. A shift with the hole comes from the cost in total energy of taking an electron from one atom's O 1s, In 3d, Ga 2p or Zn 2p shell and out of the cell, while the valence electrons relax, without spin, and the atoms and the other core electrons are held. That cost less the 1s level's depth is set against its mean over eight O, or two atoms of that metal, drawn at random from the perfect cell, and the difference is added to the initial-state shift. A defect's cell is aligned with the perfect one on the levels of the half of the atoms that lie furthest from the defect. The atoms described are any hydroxyl's O, the nearest metal to any H on metal and, where electrons are trapped, the nearby metal or pair of metals whose spheres gain most s electrons in r²SCAN. Beside an H, those must also match the metals that hold the electrons in our DFT code. If that leaves no O or no metal, the most changed one is added, which is that within 4 Å whose 1s level the defect moves most, up or down. In, Ga and Zn count as bonded to O within 2.65, 2.35 and 2.5 Å, and to H within 2.45, 2.2 and 2.25, and H to O within 1.3.", "film's_making": "The film is modelled by 8 cubic, periodic and stoichiometric cells of 162 atoms, with no surface and no hydrogen of their own. A learned potential cooled each from a melt, at 30 K/ps from 1,900 to 700 K, at no pressure. Most compositions were cooled more slowly, but those like this one then tend to crystallise. r²SCAN relaxed the cells to zero pressure, though a cube keeps a shear stress of about 1 GPa, and aged them: it put a vacancy (neutral, and +2) or a proton at each O, or a hydride beside each metal atom, relaxed, undid that and relaxed again, and kept any form that was over 0.04 eV lower with no O–O or metal–metal bond. A wider search can still find lower ones. A sputtered or ALD film isn't made so, and its structure may differ.", "known_errors": "An initial-state shift can have the wrong sign beside a defect: in our first 450 or so defects, r²SCAN's hole added 0.4 to 1.0 eV at a hydroxyl, and took 0.3 to 1.0 eV from a metal with trapped electrons, 0.2 ± 0.1 from a hydride's metal and 0.1 ± 0.2 from an O beside a vacancy. Beside a charged defect that was alone, with no free carriers, the shifts would be roughly 0.2 eV higher for each positive charge and lower for each negative one, which can be 100% of them, and that isn't added. The few drawn atoms leave the zero of the shifts with a hole unsure by about 0.04 eV, or 8% of a shift of 0.5 eV. In five defects' cells, a cutoff of 600 eV or four k-points moved r²SCAN's shifts by at most 0.01 eV, or 2% of their mean size. Between gases, such shifts were within about 5% of those of PySCF with all electrons, though each metal had only two or three gases. No larger cell was tried, and no second code has repeated a film.", "lab_check": "Against hydroxyls' measured O 1s shifts in eight crystalline hydroxides and oxyhydroxides, r²SCAN's were 14% (0.16 eV) off on average, mostly too small, which passes our bar of 25%. LAK's and HSE06's were 12% off. In amorphous InGaZnO₄, ZnGa₂O₄ and ZnAl₂O₄, seven separations of O 1s from a metal's line, less the same in that metal's own oxide, were 92% (0.23 eV) off in r²SCAN, which misses that bar, though the sources themselves scatter by 0.1 to 0.3 eV. The shifts of metal–metal bonds in GaSe and InSe had the right sign and were 33% too small, but are too few for a test. No shift at a vacancy or a hydride was checked.", "series": "XPS shifts: oxygen vacancies in amorphous In–Ga–Zn oxide (In:Ga:Zn = 1:1:2)", "cell": {"name": "cell 5, site 81", "atoms_with_no_defect": "In18 Ga18 Zn36 O90", "side_Å": 12.83, "film's_density_g/cm³": 5.67}, "charge": "+2", "metals_about_the_vacant_site_in_the_perfect_film": "Zn4", "atoms_within_4_Å_of_the_defect_or_described_below,_by_their_numbers_in_this_cell,_xyz_in_Å": "the vacant site: 0.00 0.00 0.00; Zn 42: 1.65 -0.14 0.88; O 148: 1.57 -0.16 -1.31; Zn 38: -1.12 1.03 1.64; Zn 53: 0.06 -0.12 -2.37; O 150: 0.56 0.16 2.49; O 156: -2.56 0.19 0.60; O 157: -0.74 -1.82 -1.81; Zn 36: 0.31 -2.66 -0.20; Zn 37: -2.43 -1.09 -1.03; O 99: 2.09 -1.96 0.62; O 98: -0.37 -2.35 1.72; O 76: 2.47 1.59 0.59; O 80: -0.57 2.82 1.58; Ga 19: -0.79 -1.16 3.14; In 10: 1.22 3.31 0.58; O 84: 0.64 3.26 -1.40; O 83: -0.89 1.16 -3.35; In 11: 3.06 1.30 -1.54; O 93: -1.96 0.31 3.29; In 14: 3.13 -2.03 -1.25", "atoms": [{"line": "O 1s of atom 150", "is": "the most changed O within 4 Å", "neighbours_(and_how_many_O_each_metal_has)": "Zn at 1.97 Å (4 O), Zn at 1.97 Å (4 O), Ga at 2.00 Å (5 O), Zn at 2.08 Å (4 O)", "from_the_defect_Å": 2.56, "in_the_perfect_film": "Ga at 1.84 Å (4 O), Zn at 1.91 Å (4 O), Zn at 1.93 Å (4 O)", "moved_from_there_Å": 0.75, "initial-state_shift_in_r²SCAN_eV": 0.44, "of_which_the_change_from_the_perfect_film_eV": 0.68, "shift_with_the_hole_eV": {"r²SCAN": 0.31, "LAK": 0.29, "HSE06": 0.32}}, {"line": "Zn 2p of atom 53", "is": "the most changed metal within 4 Å", "neighbours": "O at 1.85, 1.87 and 1.96 Å; nearest metal Zn at 2.94 Å", "from_the_defect_Å": 2.37, "in_the_perfect_film": "O at 1.92, 1.95, 1.98 and 2.00 Å; nearest metal Zn at 2.73 Å", "moved_from_there_Å": 0.56, "initial-state_shift_in_r²SCAN_eV": 0.72, "of_which_the_change_from_the_perfect_film_eV": 0.81, "shift_with_the_hole_eV": {"r²SCAN": 0.45, "LAK": 0.4, "HSE06": 0.47}}], "other_atoms_within_4_Å": {"columns": "the atom (and its neighbours), its distance from the defect in Å, its initial-state shift in r²SCAN, and the change in that from the perfect film, in eV", "rows": ["Zn 42 (4 O) 1.88 0.35 0.67", "O 148 (In2Zn2) 2.05 -0.13 0.17", "Zn 38 (4 O) 2.24 0.66 0.57", "O 156 (Zn4) 2.64 0.56 0.51", "O 157 (GaZn3) 2.67 0.61 0.33", "Zn 36 (5 O) 2.68 0.44 0.08", "Zn 37 (4 O) 2.86 0.33 0.06", "O 99 (InZn3) 2.93 -0.14 -0.13", "O 98 (InGaZn2) 2.94 0.16 -0.16", "O 76 (In3Zn) 3.00 0.44 0.11", "O 80 (InGaZn2) 3.29 0.66 0.22", "Ga 19 (5 O, was 4 O) 3.44 0.45 0.27", "In 10 (5 O) 3.57 0.31 0.02", "O 84 (InGaZn) 3.61 0.18 0.03", "O 83 (Zn4) 3.65 0.32 0.56", "In 11 (5 O) 3.66 0.07 0.08", "O 93 (GaZn3) 3.84 0.29 -0.11", "In 14 (6 O, was 5 O) 3.94 0.00 -0.30"]}, "initial-state_shifts_in_r²SCAN_of_the_cell's_89_O": {"mean_change_from_the_perfect_film_of_the_11_within_4_Å_eV": 0.2, "greatest_eV": {"here": 0.88, "at_the_same_sites_in_the_perfect_film": 0.72}, "number_over_+0.8_eV": {"here": 2, "at_the_same_sites_in_the_perfect_film": 0}}, "rough_addition_to_the_shifts_beside_the_defect_if_it_were_alone,_with_no_background_or_free_carriers,_as_a_point_charge_in_the_film's_calculated_static_permittivity_eV": 0.45, "mean_seconds_for_one_hole_on_16_vCPUs,_with_the_last_two_starting_from_r²SCAN's_orbitals": {"the start in PBEsol": 246, "r²SCAN": 410, "LAK": 469, "HSE06": 2649}, "run_times": ["r²SCAN ground state, with core levels and field gradients, in VASP, 2 runs (161 to 162 atoms): 559 to 780 s each on 16 vCPUs (AMD EPYC).", "single points with a core hole in r²SCAN, then LAK, then HSE06, in VASP, 2 runs (161 atoms): 3,744 to 3,810 s each on 16 vCPUs (AMD EPYC, Intel Xeon).", "LAK ground state, with core levels and field gradients, in VASP (161 atoms): 720 s on 16 vCPUs (Intel Xeon).", "HSE06 ground state, with core levels and field gradients, in VASP (161 atoms): 4,348 s on 16 vCPUs (AMD EPYC)."]}